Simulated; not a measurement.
{"formula": "Mg2PtSi", "space_group": "P6_3/mmc", "property": "electron–phonon coupling and superconductivity", "method": {"name": "Harmonic phonons and their coupling to the electrons by linear response in PBEsol, with spin–orbit coupling, and then the isotropic Eliashberg equations, with an assumed μ* of 0.13, the conventional value (arXiv:cond-mat/9604124), which we take at the phonons' root mean square energy", "program": "dft", "known_error": "In our tests on 11 heavy superconductors it gave 0.4 to 3.4 times the measured transition temperatures, and typically 0.8 times."}, "notes": ["The mesh of phonons stands for a supercell 13 Å wide. The electrons' smearing of 0.4 eV, with which the phonons were calculated, can hide a weak charge-density wave. For the sums over the Fermi surface, the phonons and their coupling were interpolated onto a much denser mesh.", "A transition temperature of zero means that none was found down to 0.1 K.", "It's in PBEsol since the DFT code's linear response in r²SCAN doesn't take spin–orbit coupling."], "caution": "Some of these results are doubtful; see the notes after them.", "structure": {"cell": {"a": 4.274, "c": 8.521}, "sites": [["Mg", "4f", "1/3", "2/3", 0.5848], ["Pt", "2c", "1/3", "2/3", 0.25], ["Si", "2b", 0, 0, 0.25]], "relaxed_in": "r²SCAN", "starting_structure": "a measured one from the Crystallography Open Database"}, "values": {"electron_phonon_coupling_lambda": 0.27, "lambda_by_the_element_that_moves": {"Mg": 0.09, "Pt": 0.11, "Si": 0.06}, "three_lowest_branches_share_of_lambda_percent": 27, "most_strongly_coupled_share_of_the_zone_that_gives_half_of_lambda_percent": 42, "superconducting_temperature_K": 0.0, "superconducting_temperature_at_other_mu_star_K": {"0.10": 0, "0.16": 0}, "superconducting_temperature_anisotropic_K": 0.0, "sommerfeld_coefficient_with_phonon_enhancement_mJ_per_K2_per_mol_of_formula_units": 2.6, "states_of_both_spins_at_fermi_level_per_eV_per_atom": 0.22, "plasma_energy_eV": 4.3, "root_mean_square_fermi_speed_1e6_m_per_s": 0.74, "coupling_weighted_logarithmic_mean_phonon_energy_meV": 17, "coupling_weighted_root_mean_square_phonon_energy_meV": 23, "lambda_times_mean_square_phonon_energy_meV2": 150, "phonon_energy_below_which_half_of_lambda_lies_meV": 15, "highest_phonon_energy_meV": 50}, "ground_state": {"method": "r²SCAN", "program": "dft", "energy_above_hull_meV_per_atom": 0, "magnetic_order": "none"}, "notes_on_the_results": {"notes": ["The values aren't for the structure given, but for the one to which it relaxes again in PBEsol without spin–orbit coupling, where its volume is 0.6% smaller.", "With an eighth of the points on the mesh for the Fermi surface, λ comes out 1% higher. The full mesh's density of states is within 3% of the converged one. The phonons' own mesh wasn't refined. At q = (0.5, 0, 0) and q = (0.5, 0, 0.5) in the reciprocal axes of the cell that is given, where a distortion would double the primitive cell, the phonons are merely interpolated, so an instability there could be missed."]}, "run_times": {"this_property": ["PBEsol single point, 2 runs (8 atoms): 4 s (81 k-points) and 6 s (864 k-points) on 4 vCPUs (Intel Xeon 6975P-C).", "PBEsol relaxation (8 atoms, 405 k-points, 6 steps): 12 s on 4 vCPUs (Intel Xeon 6975P-C).", "PBEsol+SOC DFPT electron–phonon coupling with its ground state, Boltzmann resistivity and Eliashberg equations (8 atoms, 486 k-points, 18-point q-mesh, 9,216-point fine k- and q-mesh): 50 min on 60 vCPUs (AMD EPYC).", "Together these used 50 vCPU-hours."]}}